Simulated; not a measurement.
{"formula": "Tl2ZnGeCl6", "space_group": "R-3", "property": "effective masses", "method": {"name": "r²SCAN+rVV10 without spin–orbit coupling or phonons, as the bare bands' conductivity masses, averaged over each edge's carriers at 300 K", "program": "The DFT code and BoltzTraP2 26.3.1", "known_error": "In our tests against HSE06 with spin–orbit coupling, r²SCAN's mean masses were 8% off for the electrons of 12 semiconductors and 13% off for the holes of nine, which were mostly too light."}, "notes": ["A carrier's mass is the harmonic mean over directions.", "The distance to the next band is the least at one k-point, among the states within 0.1 eV of the edge.", "Coordinates of k are in the reciprocal axes of the conventional cell.", "The remaining notes are on the crystal's structure and ground state.", "Without spin–orbit coupling, the gap in r²SCAN+rVV10 of a halide of Tl or Pb is typically about 10% too narrow."], "values": {"electron_mass_mₑ": 0.37, "electron_density_of_states_mass_mₑ": 0.76, "effective_density_of_conduction_states_at_300_K_per_cm3": 1.7e+19, "conduction_bottom_at": "zone-boundary point k = (0.5, 0, 0.5)", "distance_to_the_next_conduction_band_eV": 1.64, "hole_mass_mₑ": 0.87, "hole_masses_by_direction_mₑ": {"in the ab plane": 0.84, "along c": 0.94}, "hole_density_of_states_mass_mₑ": 2.3, "effective_density_of_valence_states_at_300_K_per_cm3": 8.7e+19, "valence_top_at": "zone-boundary point k = (0, 0.5, 1)", "distance_to_the_next_valence_band_eV": 1.15}, "structure": {"cell": {"a": 7.131, "c": 17.129}, "sites": [["Tl", "6c", 0, 0, 0.2485], ["Zn", "3a", 0, 0, 0], ["Ge", "3b", 0, 0, 0.5], ["Cl", "18f", 0.013, 0.4598, 0.748]], "relaxed_in": "r²SCAN+rVV10", "starting_structure": "a calculated one from the Alexandria database"}, "ground_state": {"method": "r²SCAN+rVV10", "program": "dft", "energy_above_hull_meV_per_atom": 45, "magnetic_order": "none"}, "notes_on_the_results": {"notes": ["The remaining notes are on the crystal's structure and ground state.", "The crystal's relaxation began in space group R3 with 10 atoms in the primitive cell, and ended within 0.03 Å of the higher symmetry of space group R-3."]}, "run_times": {"this_property": ["r²SCAN+rVV10 single point with band energies (10 atoms, 50 k-points, bands at 40 k-points): 11 s on 4 vCPUs (Intel Xeon).", "r²SCAN+rVV10 single point with band energies, 5 runs (10 atoms, 50 k-points): from 5 s (bands at 261 k-points) to 25 s (bands at 320 k-points) on 16 vCPUs, summing to 64 s.", "BoltzTraP2, band interpolation and Boltzmann transport (10 atoms, 2 bands, 782 irreducible k-points): 19 s on 4 vCPUs (AMD EPYC).", "Together these used 19 vCPU-minutes."]}}